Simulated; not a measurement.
{"formula": "RbKP3", "space_group": "Fmmm", "property": "orbital make-up of the electronic states", "method": {"name": "r²SCAN+rVV10, with Löwdin's projections of the states", "program": "our DFT code", "known_error": "In our tests on 61 crystals, our DFT code and VASP agreed within 0.05 eV on a centre and 1 point on a share nine times in ten, but another choice of orbitals often changes a share by 10 to 60% of itself, and typically moves a centre by 0.1 eV, or by 0.3 for an early metal's d and 0.7 for a metal's p."}, "notes": ["Our DFT code projects the states on free atoms' orbitals, made orthogonal by Löwdin's method, and our own script averages over energy, so counts and shares are approximate.", "A shell's centre is the mean energy of the middle 80% of its filled states, over all its element's atoms, and its marks are the means around their 10% and 90% points. Its count includes its share of the bonds, so a formally empty shell has one too.", "Energies are from the valence-band top, and states are counted down to −17 eV. A shell may have gaps between its marks, so its centre is a mean and needn't be a level. Weight in a distant band can pull a mark far out, and the centre too.", "The shares of the highest filled and the lowest empty state are means over any states that are degenerate with them. Those within 0.3 eV can differ, since a flatter band nearby can outweigh that state.", "These states are calculated without spin–orbit coupling, which would split Rb 4p."], "caution": "Some of these results are doubtful; see the notes after them.", "values": {"filled_shells": {"Rb 4p": {"electrons_per_atom": 6.0, "centre_eV": -12.18, "lower_mark_eV": -12.4, "upper_mark_eV": -12.0}, "K 3p": {"electrons_per_atom": 6.0, "centre_eV": -14.69, "lower_mark_eV": -14.9, "upper_mark_eV": -14.3}, "P 3p": {"electrons_per_atom": 3.8, "centre_eV": -3.55, "lower_mark_eV": -9.0, "upper_mark_eV": -0.9}}, "shares_within_0.3_eV_of_the_valence_band_top_percent": {"P 3p": 93, "the rest": 7}, "shares_within_0.3_eV_of_the_conduction_band_bottom_percent": {"P 3p": 56, "the rest": 44}, "shares_of_the_highest_filled_state_percent": {"P 3p": 95, "the rest": 5}, "shares_of_the_lowest_empty_state_percent": {"P 3p": 47, "the rest": 53}}, "structure": {"cell": {"a": 8.501, "b": 9.416, "c": 14.841}, "sites": [["Rb", "8f", 0.25, 0.25, 0.25], ["K", "8h", 0, 0.2299, 0], ["P", "8i", 0, 0, 0.355], ["P", "16n", 0.2199, 0, 0.4274]], "relaxed_in": "r²SCAN+rVV10", "starting_structure": "a calculated one, made by putting other elements into a structure from the Materials Project or the Crystallography Open Database and relaxing it with the learned potential PET-OMat"}, "ground_state": {"method": "r²SCAN+rVV10", "program": "our DFT code", "energy_above_hull_meV_per_atom": 0, "magnetic_order": "none"}, "notes_on_the_results": {"notes": ["The highest energy at which Rb 4p holds most of the states is −11.87 eV, and the next band begins 2.00 eV above that. The highest energy at which K 3p holds most of the states is −14.52 eV, and the next band begins 0.40 eV above that.", "The rest of the states lies in shells that aren't named, such as most elements' outer s, or in no orbital, as between the atoms. At the conduction-band bottom it is so large that the named shells are a poor description. Most metals' empty p shells aren't projected on, so their neighbours' counts and shares take in part of that weight.", "The remaining notes are on the crystal's structure and ground state.", "At its size, the gap in r²SCAN+rVV10 is typically 20 to 40% too narrow, by our tests, and can be under half the real one."]}, "run_times": {"this_property": ["Our DFT code, r²SCAN+rVV10 single point with density of states (10 atoms, 5×5×5 k-mesh, 10×10×10 k-mesh for the density of states): 17 s on 16 vCPUs (AMD EPYC)."]}}